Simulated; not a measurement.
{"formula": "ZrRuAl", "space_group": "Cmcm", "property": "Bader charges", "method": {"name": "r²SCAN, with Bader's analysis of the density", "program": "our DFT code", "known_error": "In our tests on over 100 crystals, our DFT code's and VASP's mean charges of an element differed by 0.01 e in the median, and by about 0.3 e at most, in perchlorates, where our DFT code's match a calculation with all the electrons."}, "notes": ["A Bader charge is not an oxidation state: in a salt it's usually smaller, and in an alloy it also counts how the atoms share the space.", "Our own script averages the atoms' charges, and gives any maximum of the density on a bond between two like atoms of a non-metal or metalloid to those atoms.", "Electrons between the atoms, as in an electride, count as an atom's unless the density has a maximum there."], "structure": {"cell": {"a": 4.1, "b": 9.342, "c": 5.371}, "sites": [["Zr", "4c", 0, 0.2858, 0.25], ["Ru", "4c", 0, 0.5904, 0.25], ["Al", "4a", 0, 0, 0]], "relaxed_in": "r²SCAN", "starting_structure": "a calculated one from the Alexandria database"}, "values": {"mean_charges_e": {"Zr": 1.52, "Ru": -2.81, "Al": 1.29}, "mean_basin_volumes_Å3": {"Zr": 14.5, "Ru": 27.4, "Al": 9.5}}, "ground_state": {"method": "r²SCAN", "program": "our DFT code", "energy_above_hull_meV_per_atom": 65, "magnetic_order": "none"}, "run_times": {"this_property": ["Our DFT code, r²SCAN single point with Bader charges (6 atoms, 960 k-points): 17 s on 4 vCPUs (AMD EPYC)."]}}